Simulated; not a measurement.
{"material": "amorphous Y₀.₇Ga₀.₃O₁.₅ on GaN", "family": "amorphous insulators on GaN and silicon carbide", "design": {"channel": "GaN", "host": "Y", "guest": "Ga", "share": 0.3, "nitrogen": 0}, "what": "one periodic stack of amorphous Y₀.₇Ga₀.₃O₁.₅ and GaN(0001), with two interfaces", "formula": "Ga133Y31H18N120O75", "method": "Quenched from the melt with the learned potential PET-MAD, and partly relaxed in r²SCAN with the channel's inner planes held. The barriers use this stack's line-up, HSE06 edges for the channel, and dielectric-dependent PBE0 edges for the vibrating glass. The channel is two mirrored halves, whose backs are capped with hydrogen and face each other across a gap.", "check_against_measurements": {"summary": "Barriers for holes were compared with 18 photoemission values from three groups, mostly of simple oxides on GaN. A change of insulator within one group's values was 0.63 eV off, against 1.03 eV for predicting no change, but among the metal oxides alone it was hardly better than predicting no change. Barriers for electrons failed the same check (1.6 eV off, no better than no change), and oxynitrides, the interface's own dipole and the other properties are unchecked.", "properties": {"barrier for holes": {"bar": "missed, with an error in a change of 0.63 eV, where 0.5 was allowed and predicting no change gives 1.03", "least_change_taken_as_resolved": "0.65 eV"}}, "failed": {"barrier for electrons": "an error in a change of 1.63 eV, against a bar of 0.50 and 1.60 for predicting no change"}}, "known_limit": "Against 12 measured cases on GaN and SiC, ten of this method's conduction edges were within about 0.8 eV, as often high as low. MgO's was about 3 eV too low, and that of an oxide of Al and Ti 1.5 eV too high. So a change in the barrier for electrons between insulators was no better than predicting none.", "caveats": ["By our own rule, a cell is partly crystallised if its cations' strongest Bragg peak is over half a perfect crystal's. Glassy ones have 0.15 to 0.4 of it, and some lie between.", "The hybrid's gaps of these glasses can miss those of real films by about 2 eV either way. Silica's is 9.9 eV against a measured 8.9 (Afanas'ev and Stesmans, 2000), and MgO's barriers on GaN are 2.3 eV for holes and 0.1 for electrons, against a measured 1.2 and 2.8 (Supardan and colleagues, 2019)."], "quench_ps": 13.8, "partly_crystallised": false, "strongest_bragg_peak_of_the_cations": 0.281, "barriers_ev": {"electrons": 1.495, "holes": 0.882}, "r2scan_gap_at_one_k_point_ev": 1.817, "largest_force_left_ev_angstrom": 0.095, "structure_from_learned_potential": {"lattice_angstrom": [[9.567, 5.524, 0.0], [-9.567, 5.524, 0.0], [0.0, 0.0, 47.905]], "sites_fractional": [["Ga", 0.9988, 0.5026, 0.5889], ["Ga", 0.1547, 0.8272, 0.5851], ["Ga", 0.0004, 0.0028, 0.5864], ["Ga", 0.1695, 0.3384, 0.5874], ["Ga", 0.3341, 0.6761, 0.5865], ["Ga", 0.3327, 0.1628, 0.5856], ["Ga", 0.4971, 0.4926, 0.5863], ["Ga", 0.6634, 0.8269, 0.587], ["Ga", 0.4997, 0.0016, 0.5865], ["Ga", 0.6751, 0.3389, 0.5864], ["Ga", 0.829, 0.6653, 0.5856], ["Ga", 0.8322, 0.166, 0.5791], ["N", 0.1626, 0.6636, 0.5724], ["N", 0.3291, 0.9941, 0.5725], ["N", 0.1682, 0.171, 0.573], ["N", 0.3341, 0.505, 0.5735], ["N", 0.5032, 0.8373, 0.5726], ["N", 0.502, 0.3277, 0.5722], ["N", 0.6621, 0.6623, 0.5722], ["N", 0.8298, 0.9972, 0.5728], ["N", 0.6662, 0.1679, 0.5722], ["N", 0.8378, 0.5037, 0.5722], ["N", 0.9923, 0.8343, 0.5716], ["N", 1.0, 0.3354, 0.5736], ["Ga", 0.1661, 0.666, 0.5319], ["Ga", 0.3326, 0.999, 0.5318], ["Ga", 0.1672, 0.1675, 0.532], ["Ga", 0.334, 0.5012, 0.5324], ["Ga", 0.5004, 0.8336, 0.5319], ["Ga", 0.5003, 0.3327, 0.5317], ["Ga", 0.666, 0.6658, 0.5317], ["Ga", 0.8328, 0.9975, 0.5312], ["Ga", 0.6646, 0.1668, 0.5309], ["Ga", 0.8345, 0.5008, 0.5318], ["Ga", 0.9989, 0.8331, 0.5314], ["Ga", 0.0022, 0.3362, 0.5315], ["N", 0.0, 0.5, 0.5181], ["N", 0.1667, 0.8333, 0.5181], ["N", 0.0, 0.0, 0.5181], ["N", 0.1667, 0.3333, 0.5181], ["N", 0.3333, 0.6667, 0.5181], ["N", 0.3333, 0.1667, 0.5181], ["N", 0.5, 0.5, 0.5181], ["N", 0.6667, 0.8333, 0.5181], ["N", 0.5, 0.0, 0.5181], ["N", 0.6667, 0.3333, 0.5181], ["N", 0.8333, 0.6667, 0.5181], ["N", 0.8333, 0.1667, 0.5181], ["Ga", 0.0, 0.5, 0.4773], ["Ga", 0.1667, 0.8333, 0.4773], ["Ga", 0.0, 0.0, 0.4773], ["Ga", 0.1667, 0.3333, 0.4773], ["Ga", 0.3333, 0.6667, 0.4773], ["Ga", 0.3333, 0.1667, 0.4773], ["Ga", 0.5, 0.5, 0.4773], ["Ga", 0.6667, 0.8333, 0.4773], ["Ga", 0.5, 0.0, 0.4773], ["Ga", 0.6667, 0.3333, 0.4773], ["Ga", 0.8333, 0.6667, 0.4773], ["Ga", 0.8333, 0.1667, 0.4773], ["N", 0.1667, 0.6667, 0.4639], ["N", 0.3333, 1.0, 0.4639], ["N", 0.1667, 0.1667, 0.4639], ["N", 0.3333, 0.5, 0.4639], ["N", 0.5, 0.8333, 0.4639], ["N", 0.5, 0.3333, 0.4639], ["N", 0.6667, 0.6667, 0.4639], ["N", 0.8333, 1.0, 0.4639], ["N", 0.6667, 0.1667, 0.4639], ["N", 0.8333, 0.5, 0.4639], ["N", 0.0, 0.8333, 0.4639], ["N", 1.0, 0.3333, 0.4639], ["Ga", 0.1667, 0.6667, 0.4231], ["Ga", 0.3333, 1.0, 0.4231], ["Ga", 0.1667, 0.1667, 0.4231], ["Ga", 0.3333, 0.5, 0.4231], ["Ga", 0.5, 0.8333, 0.4231], ["Ga", 0.5, 0.3333, 0.4231], ["Ga", 0.6667, 0.6667, 0.4231], ["Ga", 0.8333, 1.0, 0.4231], ["Ga", 0.6667, 0.1667, 0.4231], ["Ga", 0.8333, 0.5, 0.4231], ["Ga", 0.0, 0.8333, 0.4231], ["Ga", 1.0, 0.3333, 0.4231], ["N", 0.0, 0.5, 0.4097], ["N", 0.1667, 0.8333, 0.4097], ["N", 0.0, 0.0, 0.4097], ["N", 0.1667, 0.3333, 0.4097], ["N", 0.3333, 0.6667, 0.4097], ["N", 0.3333, 0.1667, 0.4097], ["N", 0.5, 0.5, 0.4097], ["N", 0.6667, 0.8333, 0.4097], ["N", 0.5, 0.0, 0.4097], ["N", 0.6667, 0.3333, 0.4097], ["N", 0.8333, 0.6667, 0.4097], ["N", 0.8333, 0.1667, 0.4097], ["Ga", 0.0, 0.5, 0.3688], ["Ga", 0.1667, 0.8333, 0.3688], ["Ga", 0.0, 0.0, 0.3688], ["Ga", 0.1667, 0.3333, 0.3688], ["Ga", 0.3333, 0.6667, 0.3688], ["Ga", 0.3333, 0.1667, 0.3688], ["Ga", 0.5, 0.5, 0.3688], ["Ga", 0.6667, 0.8333, 0.3688], ["Ga", 0.5, 0.0, 0.3688], ["Ga", 0.6667, 0.3333, 0.3688], ["Ga", 0.8333, 0.6667, 0.3688], ["Ga", 0.8333, 0.1667, 0.3688], ["N", 0.1667, 0.6667, 0.3555], ["N", 0.3333, 1.0, 0.3555], ["N", 0.1667, 0.1667, 0.3555], ["N", 0.3333, 0.5, 0.3555], ["N", 0.5, 0.8333, 0.3555], ["N", 0.5, 0.3333, 0.3555], ["N", 0.6667, 0.6667, 0.3555], ["N", 0.8333, 1.0, 0.3555], ["N", 0.6667, 0.1667, 0.3555], ["N", 0.8333, 0.5, 0.3555], ["N", 0.0, 0.8333, 0.3555], ["N", 1.0, 0.3333, 0.3555], ["H", 0.3333, 1.0, 0.3342], ["H", 0.1667, 0.1667, 0.3342], ["H", 0.3333, 0.5, 0.3342], ["H", 0.5, 0.8333, 0.3342], ["H", 0.6667, 0.6667, 0.3342], ["H", 0.6667, 0.1667, 0.3342], ["H", 0.8333, 0.5, 0.3342], ["H", 0.0, 0.8333, 0.3342], ["H", 1.0, 0.3333, 0.3342], ["Ga", 0.0028, 0.5027, 0.0001], ["Ga", 0.1695, 0.832, 0.9989], ["Ga", 0.9999, 0.0002, 0.0072], ["Ga", 0.1692, 0.3374, 0.0003], ["Ga", 0.3305, 0.6637, 0.0005], ["Ga", 0.3354, 0.1651, 0.0023], ["Ga", 0.4998, 0.5003, 0.0033], ["Ga", 0.6653, 0.8325, 0.9969], ["Ga", 0.5017, 0.9977, 0.999], ["Ga", 0.6667, 0.3351, 0.9986], ["Ga", 0.8395, 0.6703, 0.0005], ["Ga", 0.8327, 0.166, 0.9987], ["N", 0.1658, 0.6671, 0.0144], ["N", 0.3349, 0.9973, 0.0131], ["N", 0.1671, 0.1688, 0.0137], ["N", 0.3326, 0.5, 0.0149], ["N", 0.5004, 0.8315, 0.0128], ["N", 0.5018, 0.3326, 0.0146], ["N", 0.671, 0.6706, 0.0128], ["N", 0.8319, 0.9993, 0.0131], ["N", 0.6664, 0.1671, 0.0126], ["N", 0.834, 0.5001, 0.0132], ["N", 0.0056, 0.8363, 0.014], ["N", 1.0, 0.3326, 0.0125], ["Ga", 0.1666, 0.6666, 0.0544], ["Ga", 0.3338, 0.9987, 0.054], ["Ga", 0.1683, 0.1688, 0.0551], ["Ga", 0.3331, 0.5005, 0.0549], ["Ga", 0.5001, 0.8331, 0.0536], ["Ga", 0.5014, 0.3334, 0.0547], ["Ga", 0.6678, 0.6684, 0.0538], ["Ga", 0.8308, 0.9997, 0.0545], ["Ga", 0.6662, 0.1669, 0.0535], ["Ga", 0.8331, 0.4992, 0.0539], ["Ga", 0.0011, 0.8319, 0.0551], ["Ga", 0.9997, 0.3333, 0.0537], ["N", 0.0, 0.5, 0.0676], ["N", 0.1667, 0.8333, 0.0676], ["N", 0.0, 0.0, 0.0676], ["N", 0.1667, 0.3333, 0.0676], ["N", 0.3333, 0.6667, 0.0676], ["N", 0.3333, 0.1667, 0.0676], ["N", 0.5, 0.5, 0.0676], ["N", 0.6667, 0.8333, 0.0676], ["N", 0.5, 0.0, 0.0676], ["N", 0.6667, 0.3333, 0.0676], ["N", 0.8333, 0.6667, 0.0676], ["N", 0.8333, 0.1667, 0.0676], ["Ga", 0.0, 0.5, 0.1084], ["Ga", 0.1667, 0.8333, 0.1084], ["Ga", 0.0, 0.0, 0.1084], ["Ga", 0.1667, 0.3333, 0.1084], ["Ga", 0.3333, 0.6667, 0.1084], ["Ga", 0.3333, 0.1667, 0.1084], ["Ga", 0.5, 0.5, 0.1084], ["Ga", 0.6667, 0.8333, 0.1084], ["Ga", 0.5, 0.0, 0.1084], ["Ga", 0.6667, 0.3333, 0.1084], ["Ga", 0.8333, 0.6667, 0.1084], ["Ga", 0.8333, 0.1667, 0.1084], ["N", 0.1667, 0.6667, 0.1218], ["N", 0.3333, 1.0, 0.1218], ["N", 0.1667, 0.1667, 0.1218], ["N", 0.3333, 0.5, 0.1218], ["N", 0.5, 0.8333, 0.1218], ["N", 0.5, 0.3333, 0.1218], ["N", 0.6667, 0.6667, 0.1218], ["N", 0.8333, 1.0, 0.1218], ["N", 0.6667, 0.1667, 0.1218], ["N", 0.8333, 0.5, 0.1218], ["N", 0.0, 0.8333, 0.1218], ["N", 1.0, 0.3333, 0.1218], ["Ga", 0.1667, 0.6667, 0.1626], ["Ga", 0.3333, 1.0, 0.1626], ["Ga", 0.1667, 0.1667, 0.1626], ["Ga", 0.3333, 0.5, 0.1626], ["Ga", 0.5, 0.8333, 0.1626], ["Ga", 0.5, 0.3333, 0.1626], ["Ga", 0.6667, 0.6667, 0.1626], ["Ga", 0.8333, 1.0, 0.1626], ["Ga", 0.6667, 0.1667, 0.1626], ["Ga", 0.8333, 0.5, 0.1626], ["Ga", 0.0, 0.8333, 0.1626], ["Ga", 1.0, 0.3333, 0.1626], ["N", 0.0, 0.5, 0.176], ["N", 0.1667, 0.8333, 0.176], ["N", 0.0, 0.0, 0.176], ["N", 0.1667, 0.3333, 0.176], ["N", 0.3333, 0.6667, 0.176], ["N", 0.3333, 0.1667, 0.176], ["N", 0.5, 0.5, 0.176], ["N", 0.6667, 0.8333, 0.176], ["N", 0.5, 0.0, 0.176], ["N", 0.6667, 0.3333, 0.176], ["N", 0.8333, 0.6667, 0.176], ["N", 0.8333, 0.1667, 0.176], ["Ga", 0.0, 0.5, 0.2169], ["Ga", 0.1667, 0.8333, 0.2169], ["Ga", 0.0, 0.0, 0.2169], ["Ga", 0.1667, 0.3333, 0.2169], ["Ga", 0.3333, 0.6667, 0.2169], ["Ga", 0.3333, 0.1667, 0.2169], ["Ga", 0.5, 0.5, 0.2169], ["Ga", 0.6667, 0.8333, 0.2169], ["Ga", 0.5, 0.0, 0.2169], ["Ga", 0.6667, 0.3333, 0.2169], ["Ga", 0.8333, 0.6667, 0.2169], ["Ga", 0.8333, 0.1667, 0.2169], ["N", 0.1667, 0.6667, 0.2302], ["N", 0.3333, 1.0, 0.2302], ["N", 0.1667, 0.1667, 0.2302], ["N", 0.3333, 0.5, 0.2302], ["N", 0.5, 0.8333, 0.2302], ["N", 0.5, 0.3333, 0.2302], ["N", 0.6667, 0.6667, 0.2302], ["N", 0.8333, 1.0, 0.2302], ["N", 0.6667, 0.1667, 0.2302], ["N", 0.8333, 0.5, 0.2302], ["N", 0.0, 0.8333, 0.2302], ["N", 1.0, 0.3333, 0.2302], ["H", 0.3333, 1.0, 0.2515], ["H", 0.1667, 0.1667, 0.2515], ["H", 0.3333, 0.5, 0.2515], ["H", 0.5, 0.8333, 0.2515], ["H", 0.6667, 0.6667, 0.2515], ["H", 0.6667, 0.1667, 0.2515], ["H", 0.8333, 0.5, 0.2515], ["H", 0.0, 0.8333, 0.2515], ["H", 1.0, 0.3333, 0.2515], ["O", 0.6862, 0.4808, 0.6699], ["O", 0.96, 0.6506, 0.6765], ["O", 0.8658, 0.6883, 0.9626], ["O", 0.376, 0.2735, 0.8522], ["O", 0.6555, 0.9972, 0.6878], ["O", 0.8287, 0.4551, 0.7355], ["O", 0.236, 0.2932, 0.733], ["O", 0.818, 0.1565, 0.9607], ["O", 0.5566, 0.1665, 0.7393], ["Y", 0.5296, 0.8854, 0.8345], ["Ga", 0.6513, 0.7673, 0.8846], ["O", 0.9474, 0.7884, 0.7324], ["Y", 0.3866, 0.9875, 0.7671], ["O", 0.5996, 0.6007, 0.9014], ["O", 0.5089, 0.6816, 0.8554], ["Ga", 0.3423, 0.3303, 0.9494], ["O", 0.1508, 0.9705, 0.6714], ["Y", 0.8593, 0.5527, 0.8737], ["Y", 0.5346, 0.8677, 0.6508], ["O", 0.0025, 0.508, 0.6282], ["O", 0.116, 0.8171, 0.6223], ["O", 0.178, 0.936, 0.7861], ["Ga", 0.0147, 0.3166, 0.8792], ["Y", 0.3974, 0.447, 0.8782], ["Ga", 0.5549, 0.4831, 0.7672], ["O", 0.8983, 0.1296, 0.8699], ["O", 0.9384, 0.2293, 0.728], ["O", 0.1862, 0.4231, 0.8638], ["O", 0.8131, 0.9606, 0.7534], ["Y", 0.6707, 0.5561, 0.939], ["O", 0.317, 0.8432, 0.8505], ["Ga", 0.5244, 0.0308, 0.7062], ["O", 0.3763, 0.381, 0.7849], ["Y", 0.3584, 0.6918, 0.7115], ["Y", 0.9619, 0.8869, 0.7718], ["O", 0.7173, 0.3527, 0.624], ["O", 0.0254, 0.1339, 0.6843], ["O", 0.8393, 0.5336, 0.9191], ["Y", 0.1235, 0.8125, 0.8242], ["O", 0.3216, 0.6086, 0.9099], ["O", 0.7229, 0.8952, 0.8192], ["O", 0.2814, 0.024, 0.7318], ["Y", 0.1768, 0.1822, 0.6495], ["O", 0.7774, 0.7856, 0.683], ["O", 0.6696, 0.8477, 0.959], ["Y", 0.5843, 0.8125, 0.7673], ["O", 0.8538, 0.3406, 0.8804], ["O", 0.6519, 0.9229, 0.9001], ["O", 0.0359, 0.0992, 0.7995], ["Y", 0.3241, 0.8112, 0.9322], ["O", 0.6551, 0.8045, 0.6253], ["Ga", 0.0057, 0.6646, 0.9424], ["O", 0.8103, 0.7882, 0.8663], ["O", 0.4356, 0.1231, 0.8103], ["Y", 0.8295, 0.989, 0.7055], ["O", 0.6707, 0.1459, 0.9171], ["Y", 0.3666, 0.0638, 0.8634], ["Y", 0.6498, 0.2835, 0.8202], ["Ga", 0.7023, 0.3125, 0.7571], ["O", 0.9981, 0.0161, 0.6242], ["O", 0.3503, 0.8537, 0.6826], ["O", 0.492, 0.897, 0.7352], ["O", 0.0383, 0.6181, 0.8489], ["Y", 0.4024, 0.2416, 0.7146], ["O", 0.1943, 0.3498, 0.9612], ["Y", 0.2707, 0.1805, 0.8105], ["O", 0.1183, 0.686, 0.9104], ["O", 0.4567, 0.8623, 0.7936], ["O", 0.3313, 0.1701, 0.9642], ["O", 0.6952, 0.4781, 0.8435], ["Y", 0.8522, 0.3426, 0.9323], ["O", 0.1638, 0.8171, 0.9608], ["Y", 0.5251, 0.2863, 0.6483], ["O", 0.6413, 0.3942, 0.7837], ["Y", 0.2984, 0.9437, 0.6454], ["O", 0.3623, 0.3064, 0.6748], ["O", 0.6008, 0.101, 0.8542], ["O", 0.6514, 0.6621, 0.7811], ["Y", 0.0289, 0.4762, 0.7331], ["O", 0.3277, 0.1427, 0.6242], ["Ga", 0.1056, 0.2818, 0.7078], ["O", 0.1701, 0.3549, 0.626], ["Ga", 0.6735, 0.9984, 0.9414], ["O", 0.4191, 0.3257, 0.9159], ["Ga", 0.1975, 0.4982, 0.9384], ["O", 0.6635, 0.3444, 0.9597], ["O", 0.8116, 0.6494, 0.6245], ["Y", 0.1412, 0.8423, 0.7085], ["O", 0.436, 0.6527, 0.6711], ["Y", 0.9246, 0.1831, 0.7729], ["O", 0.5085, 0.0181, 0.6249], ["O", 0.4095, 0.6097, 0.7496], ["Ga", 0.277, 0.4305, 0.7604], ["Ga", 0.7262, 0.1172, 0.8817], ["O", 0.4926, 0.4544, 0.6233], ["O", 0.1543, 0.4644, 0.6962], ["Y", 0.7836, 0.5989, 0.7092], ["Y", 0.1985, 0.5331, 0.6494], ["O", 0.7683, 0.2395, 0.786], ["O", 0.4866, 0.1416, 0.683], ["O", 0.1049, 0.4057, 0.7696], ["O", 0.9165, 0.7885, 0.8136], ["Y", 0.2158, 0.6383, 0.8726], ["O", 0.4888, 0.4891, 0.9654], ["O", 0.0506, 0.3613, 0.9172], ["O", 0.5006, 0.9903, 0.9596], ["O", 0.1798, 0.6915, 0.731], ["O", 0.3676, 0.0009, 0.9059], ["Y", 0.4849, 0.1657, 0.9344], ["Y", 0.6946, 0.6675, 0.8256], ["Y", 0.954, 0.8355, 0.6497], ["O", 0.3322, 0.7148, 0.6243], ["O", 0.5688, 0.4584, 0.7302], ["O", 0.1533, 0.9984, 0.8457], ["Y", 0.5993, 0.6149, 0.6529], ["Ga", 0.8507, 0.5225, 0.6446], ["O", 0.3024, 0.6488, 0.9631], ["Y", 0.9333, 0.9826, 0.8407], ["O", 0.009, 0.5089, 0.9613]]}, "structure_after_r2scan": {"lattice_angstrom": [[9.567, 5.524, 0.0], [-9.567, 5.524, 0.0], [0.0, 0.0, 47.905]], "sites_fractional": [["Ga", 0.0008, 0.5038, 0.5882], ["Ga", 0.1584, 0.8288, 0.5851], ["Ga", 0.0029, 0.0042, 0.5865], ["Ga", 0.1717, 0.3417, 0.5882], ["Ga", 0.337, 0.6746, 0.5859], ["Ga", 0.335, 0.164, 0.5854], ["Ga", 0.4996, 0.4927, 0.5863], ["Ga", 0.665, 0.8276, 0.5867], ["Ga", 0.5009, 0.0012, 0.5862], ["Ga", 0.6768, 0.3394, 0.5859], ["Ga", 0.8314, 0.6664, 0.5853], ["Ga", 0.834, 0.167, 0.5796], ["N", 0.1654, 0.665, 0.5723], ["N", 0.3312, 0.9955, 0.5723], ["N", 0.1703, 0.1734, 0.5733], ["N", 0.3367, 0.5046, 0.5732], ["N", 0.5052, 0.8378, 0.5722], ["N", 0.504, 0.3284, 0.572], ["N", 0.6642, 0.663, 0.5722], ["N", 0.8322, 0.9984, 0.5728], ["N", 0.6678, 0.1681, 0.572], ["N", 0.8395, 0.5048, 0.5719], ["N", 0.9952, 0.8355, 0.5717], ["N", 0.0018, 0.3363, 0.5736], ["Ga", 0.1664, 0.6664, 0.5319], ["Ga", 0.3328, 0.9992, 0.5318], ["Ga", 0.1675, 0.1681, 0.5323], ["Ga", 0.3342, 0.5009, 0.5324], ["Ga", 0.5007, 0.8338, 0.5318], ["Ga", 0.5005, 0.3328, 0.5317], ["Ga", 0.6662, 0.6658, 0.5318], ["Ga", 0.8329, 0.9977, 0.5314], ["Ga", 0.6649, 0.1668, 0.531], ["Ga", 0.8347, 0.5011, 0.5317], ["Ga", 0.9992, 0.8334, 0.5315], ["Ga", 0.0026, 0.3362, 0.5317], ["N", 0.0, 0.5, 0.5181], ["N", 0.1667, 0.8333, 0.5181], ["N", 0.0, 0.0, 0.5181], ["N", 0.1667, 0.3333, 0.5181], ["N", 0.3333, 0.6667, 0.5181], ["N", 0.3333, 0.1667, 0.5181], ["N", 0.5, 0.5, 0.5181], ["N", 0.6667, 0.8333, 0.5181], ["N", 0.5, 0.0, 0.5181], ["N", 0.6667, 0.3333, 0.5181], ["N", 0.8333, 0.6667, 0.5181], ["N", 0.8333, 0.1667, 0.5181], ["Ga", 0.0, 0.5, 0.4773], ["Ga", 0.1667, 0.8333, 0.4773], ["Ga", 0.0, 0.0, 0.4773], ["Ga", 0.1667, 0.3333, 0.4773], ["Ga", 0.3333, 0.6667, 0.4773], ["Ga", 0.3333, 0.1667, 0.4773], ["Ga", 0.5, 0.5, 0.4773], ["Ga", 0.6667, 0.8333, 0.4773], ["Ga", 0.5, 0.0, 0.4773], ["Ga", 0.6667, 0.3333, 0.4773], ["Ga", 0.8333, 0.6667, 0.4773], ["Ga", 0.8333, 0.1667, 0.4773], ["N", 0.1667, 0.6667, 0.4639], ["N", 0.3333, 1.0, 0.4639], ["N", 0.1667, 0.1667, 0.4639], ["N", 0.3333, 0.5, 0.4639], ["N", 0.5, 0.8333, 0.4639], ["N", 0.5, 0.3333, 0.4639], ["N", 0.6667, 0.6667, 0.4639], ["N", 0.8333, 1.0, 0.4639], ["N", 0.6667, 0.1667, 0.4639], ["N", 0.8333, 0.5, 0.4639], ["N", 0.0, 0.8333, 0.4639], ["N", 1.0, 0.3333, 0.4639], ["Ga", 0.1667, 0.6667, 0.4231], ["Ga", 0.3333, 1.0, 0.4231], ["Ga", 0.1667, 0.1667, 0.4231], ["Ga", 0.3333, 0.5, 0.4231], ["Ga", 0.5, 0.8333, 0.4231], ["Ga", 0.5, 0.3333, 0.4231], ["Ga", 0.6667, 0.6667, 0.4231], ["Ga", 0.8333, 1.0, 0.4231], ["Ga", 0.6667, 0.1667, 0.4231], ["Ga", 0.8333, 0.5, 0.4231], ["Ga", 0.0, 0.8333, 0.4231], ["Ga", 1.0, 0.3333, 0.4231], ["N", 0.0, 0.5, 0.4097], ["N", 0.1667, 0.8333, 0.4097], ["N", 0.0, 0.0, 0.4097], ["N", 0.1667, 0.3333, 0.4097], ["N", 0.3333, 0.6667, 0.4097], ["N", 0.3333, 0.1667, 0.4097], ["N", 0.5, 0.5, 0.4097], ["N", 0.6667, 0.8333, 0.4097], ["N", 0.5, 0.0, 0.4097], ["N", 0.6667, 0.3333, 0.4097], ["N", 0.8333, 0.6667, 0.4097], ["N", 0.8333, 0.1667, 0.4097], ["Ga", 0.0, 0.5, 0.3688], ["Ga", 0.1667, 0.8333, 0.3688], ["Ga", 0.0, 0.0, 0.3688], ["Ga", 0.1667, 0.3333, 0.3688], ["Ga", 0.3333, 0.6667, 0.3688], ["Ga", 0.3333, 0.1667, 0.3688], ["Ga", 0.5, 0.5, 0.3688], ["Ga", 0.6667, 0.8333, 0.3688], ["Ga", 0.5, 0.0, 0.3688], ["Ga", 0.6667, 0.3333, 0.3688], ["Ga", 0.8333, 0.6667, 0.3688], ["Ga", 0.8333, 0.1667, 0.3688], ["N", 0.1667, 0.6667, 0.3555], ["N", 0.3333, 1.0, 0.3555], ["N", 0.1667, 0.1667, 0.3555], ["N", 0.3333, 0.5, 0.3555], ["N", 0.5, 0.8333, 0.3555], ["N", 0.5, 0.3333, 0.3555], ["N", 0.6667, 0.6667, 0.3555], ["N", 0.8333, 1.0, 0.3555], ["N", 0.6667, 0.1667, 0.3555], ["N", 0.8333, 0.5, 0.3555], ["N", 0.0, 0.8333, 0.3555], ["N", 1.0, 0.3333, 0.3555], ["H", 0.3333, 1.0, 0.3342], ["H", 0.1667, 0.1667, 0.3342], ["H", 0.3333, 0.5, 0.3342], ["H", 0.5, 0.8333, 0.3342], ["H", 0.6667, 0.6667, 0.3342], ["H", 0.6667, 0.1667, 0.3342], ["H", 0.8333, 0.5, 0.3342], ["H", 0.0, 0.8333, 0.3342], ["H", 1.0, 0.3333, 0.3342], ["Ga", 0.0016, 0.5019, 0.9987], ["Ga", 0.1653, 0.8297, 0.9985], ["Ga", 0.9986, 0.9999, 0.0067], ["Ga", 0.1693, 0.3373, 0.9998], ["Ga", 0.329, 0.6638, 0.0006], ["Ga", 0.3338, 0.1641, 0.0015], ["Ga", 0.4981, 0.4993, 0.0023], ["Ga", 0.6638, 0.8327, 0.9975], ["Ga", 0.4972, 0.9967, 0.0001], ["Ga", 0.6651, 0.3323, 0.9976], ["Ga", 0.8358, 0.6678, 0.9992], ["Ga", 0.8337, 0.1695, 0.0002], ["N", 0.163, 0.6658, 0.0142], ["N", 0.3305, 0.9958, 0.0132], ["N", 0.1665, 0.1685, 0.0134], ["N", 0.3322, 0.4997, 0.0147], ["N", 0.4988, 0.8313, 0.0131], ["N", 0.5008, 0.3317, 0.014], ["N", 0.669, 0.6696, 0.0124], ["N", 0.8313, 0.9999, 0.0133], ["N", 0.6641, 0.1662, 0.013], ["N", 0.8325, 0.4985, 0.0123], ["N", 0.0012, 0.834, 0.0134], ["N", 0.0021, 0.3351, 0.0126], ["Ga", 0.1659, 0.6662, 0.0541], ["Ga", 0.3329, 0.9985, 0.054], ["Ga", 0.1682, 0.1689, 0.0549], ["Ga", 0.3331, 0.5005, 0.0547], ["Ga", 0.4998, 0.8329, 0.0538], ["Ga", 0.5014, 0.3333, 0.0543], ["Ga", 0.6676, 0.6679, 0.0536], ["Ga", 0.8308, 0.9997, 0.0546], ["Ga", 0.6656, 0.1672, 0.0537], ["Ga", 0.833, 0.499, 0.0533], ["Ga", 0.0005, 0.8314, 0.0547], ["Ga", 0.0006, 0.3344, 0.0537], ["N", 0.0, 0.5, 0.0676], ["N", 0.1667, 0.8333, 0.0676], ["N", 0.0, 0.0, 0.0676], ["N", 0.1667, 0.3333, 0.0676], ["N", 0.3333, 0.6667, 0.0676], ["N", 0.3333, 0.1667, 0.0676], ["N", 0.5, 0.5, 0.0676], ["N", 0.6667, 0.8333, 0.0676], ["N", 0.5, 0.0, 0.0676], ["N", 0.6667, 0.3333, 0.0676], ["N", 0.8333, 0.6667, 0.0676], ["N", 0.8333, 0.1667, 0.0676], ["Ga", 0.0, 0.5, 0.1084], ["Ga", 0.1667, 0.8333, 0.1084], ["Ga", 0.0, 0.0, 0.1084], ["Ga", 0.1667, 0.3333, 0.1084], ["Ga", 0.3333, 0.6667, 0.1084], ["Ga", 0.3333, 0.1667, 0.1084], ["Ga", 0.5, 0.5, 0.1084], ["Ga", 0.6667, 0.8333, 0.1084], ["Ga", 0.5, 0.0, 0.1084], ["Ga", 0.6667, 0.3333, 0.1084], ["Ga", 0.8333, 0.6667, 0.1084], ["Ga", 0.8333, 0.1667, 0.1084], ["N", 0.1667, 0.6667, 0.1218], ["N", 0.3333, 1.0, 0.1218], ["N", 0.1667, 0.1667, 0.1218], ["N", 0.3333, 0.5, 0.1218], ["N", 0.5, 0.8333, 0.1218], ["N", 0.5, 0.3333, 0.1218], ["N", 0.6667, 0.6667, 0.1218], ["N", 0.8333, 1.0, 0.1218], ["N", 0.6667, 0.1667, 0.1218], ["N", 0.8333, 0.5, 0.1218], ["N", 0.0, 0.8333, 0.1218], ["N", 1.0, 0.3333, 0.1218], ["Ga", 0.1667, 0.6667, 0.1626], ["Ga", 0.3333, 1.0, 0.1626], ["Ga", 0.1667, 0.1667, 0.1626], ["Ga", 0.3333, 0.5, 0.1626], ["Ga", 0.5, 0.8333, 0.1626], ["Ga", 0.5, 0.3333, 0.1626], ["Ga", 0.6667, 0.6667, 0.1626], ["Ga", 0.8333, 1.0, 0.1626], ["Ga", 0.6667, 0.1667, 0.1626], ["Ga", 0.8333, 0.5, 0.1626], ["Ga", 0.0, 0.8333, 0.1626], ["Ga", 1.0, 0.3333, 0.1626], ["N", 0.0, 0.5, 0.176], ["N", 0.1667, 0.8333, 0.176], ["N", 0.0, 0.0, 0.176], ["N", 0.1667, 0.3333, 0.176], ["N", 0.3333, 0.6667, 0.176], ["N", 0.3333, 0.1667, 0.176], ["N", 0.5, 0.5, 0.176], ["N", 0.6667, 0.8333, 0.176], ["N", 0.5, 0.0, 0.176], ["N", 0.6667, 0.3333, 0.176], ["N", 0.8333, 0.6667, 0.176], ["N", 0.8333, 0.1667, 0.176], ["Ga", 0.0, 0.5, 0.2169], ["Ga", 0.1667, 0.8333, 0.2169], ["Ga", 0.0, 0.0, 0.2169], ["Ga", 0.1667, 0.3333, 0.2169], ["Ga", 0.3333, 0.6667, 0.2169], ["Ga", 0.3333, 0.1667, 0.2169], ["Ga", 0.5, 0.5, 0.2169], ["Ga", 0.6667, 0.8333, 0.2169], ["Ga", 0.5, 0.0, 0.2169], ["Ga", 0.6667, 0.3333, 0.2169], ["Ga", 0.8333, 0.6667, 0.2169], ["Ga", 0.8333, 0.1667, 0.2169], ["N", 0.1667, 0.6667, 0.2302], ["N", 0.3333, 1.0, 0.2302], ["N", 0.1667, 0.1667, 0.2302], ["N", 0.3333, 0.5, 0.2302], ["N", 0.5, 0.8333, 0.2302], ["N", 0.5, 0.3333, 0.2302], ["N", 0.6667, 0.6667, 0.2302], ["N", 0.8333, 1.0, 0.2302], ["N", 0.6667, 0.1667, 0.2302], ["N", 0.8333, 0.5, 0.2302], ["N", 0.0, 0.8333, 0.2302], ["N", 1.0, 0.3333, 0.2302], ["H", 0.3333, 1.0, 0.2515], ["H", 0.1667, 0.1667, 0.2515], ["H", 0.3333, 0.5, 0.2515], ["H", 0.5, 0.8333, 0.2515], ["H", 0.6667, 0.6667, 0.2515], ["H", 0.6667, 0.1667, 0.2515], ["H", 0.8333, 0.5, 0.2515], ["H", 0.0, 0.8333, 0.2515], ["H", 1.0, 0.3333, 0.2515], ["O", 0.6913, 0.4784, 0.6692], ["O", 0.9643, 0.6486, 0.6757], ["O", 0.8527, 0.674, 0.9609], ["O", 0.3828, 0.2444, 0.8493], ["O", 0.6693, 0.0029, 0.6866], ["O", 0.8431, 0.4588, 0.7358], ["O", 0.2406, 0.2892, 0.7325], ["O", 0.8223, 0.1674, 0.9624], ["O", 0.5733, 0.1691, 0.739], ["Y", 0.5334, 0.8596, 0.8347], ["Ga", 0.6544, 0.7396, 0.8772], ["O", 0.9545, 0.7873, 0.7301], ["Y", 0.3893, 0.9707, 0.7655], ["O", 0.5992, 0.5874, 0.899], ["O", 0.5184, 0.6374, 0.8482], ["Ga", 0.3398, 0.3256, 0.9483], ["O", 0.1554, 0.9731, 0.6721], ["Y", 0.8575, 0.5731, 0.8725], ["Y", 0.5359, 0.8653, 0.6507], ["O", 0.0054, 0.5125, 0.6272], ["O", 0.1244, 0.8228, 0.6222], ["O", 0.1797, 0.9248, 0.7841], ["Ga", 0.0206, 0.2946, 0.8787], ["Y", 0.4097, 0.4237, 0.8721], ["Ga", 0.5633, 0.4764, 0.7646], ["O", 0.9134, 0.1097, 0.8681], ["O", 0.9466, 0.2352, 0.7288], ["O", 0.1964, 0.4092, 0.8646], ["O", 0.8224, 0.961, 0.7519], ["Y", 0.6603, 0.5353, 0.9367], ["O", 0.3149, 0.815, 0.8492], ["Ga", 0.5606, 0.0521, 0.7081], ["O", 0.3887, 0.3719, 0.7837], ["Y", 0.3663, 0.6893, 0.7114], ["Y", 0.957, 0.8714, 0.7701], ["O", 0.7197, 0.3522, 0.6232], ["O", 0.0309, 0.1422, 0.6835], ["O", 0.8283, 0.5134, 0.9169], ["Y", 0.1262, 0.7883, 0.8205], ["O", 0.3117, 0.624, 0.9111], ["O", 0.7252, 0.8693, 0.8156], ["O", 0.2915, 0.0177, 0.7307], ["Y", 0.182, 0.1895, 0.6489], ["O", 0.7849, 0.7859, 0.6824], ["O", 0.67, 0.8557, 0.9595], ["Y", 0.5967, 0.8099, 0.7669], ["O", 0.8527, 0.3054, 0.8799], ["O", 0.6384, 0.8944, 0.8796], ["O", 0.0374, 0.0822, 0.7983], ["Y", 0.3101, 0.8071, 0.9314], ["O", 0.6569, 0.8055, 0.6249], ["Ga", 0.9943, 0.6549, 0.9413], ["O", 0.8199, 0.7571, 0.8631], ["O", 0.4437, 0.1128, 0.8045], ["Y", 0.8396, 0.9875, 0.7048], ["O", 0.6716, 0.1106, 0.9159], ["Y", 0.367, 0.0374, 0.8612], ["Y", 0.6488, 0.2704, 0.8198], ["Ga", 0.7163, 0.3168, 0.7576], ["O", 0.0038, 0.0185, 0.6242], ["O", 0.3139, 0.8053, 0.6781], ["O", 0.5074, 0.8969, 0.7331], ["O", 0.0279, 0.6012, 0.848], ["Y", 0.4022, 0.2315, 0.714], ["O", 0.1942, 0.3481, 0.9606], ["Y", 0.2709, 0.1538, 0.807], ["O", 0.1018, 0.6894, 0.9087], ["O", 0.463, 0.8508, 0.7927], ["O", 0.328, 0.1651, 0.9633], ["O", 0.689, 0.461, 0.8441], ["Y", 0.8513, 0.3303, 0.929], ["O", 0.1511, 0.8095, 0.9606], ["Y", 0.5296, 0.2836, 0.6484], ["O", 0.6581, 0.4027, 0.7842], ["Y", 0.3033, 0.9468, 0.6463], ["O", 0.3689, 0.2998, 0.6746], ["O", 0.5986, 0.0868, 0.8513], ["O", 0.6764, 0.6622, 0.7746], ["Y", 0.0443, 0.4816, 0.7364], ["O", 0.3323, 0.1464, 0.6239], ["Ga", 0.1104, 0.2855, 0.7081], ["O", 0.1758, 0.3659, 0.6267], ["Ga", 0.6701, 0.0099, 0.9472], ["O", 0.4231, 0.3208, 0.9154], ["Ga", 0.1956, 0.499, 0.939], ["O", 0.6585, 0.3319, 0.9585], ["O", 0.8179, 0.6525, 0.6241], ["Y", 0.1488, 0.8348, 0.7076], ["O", 0.45, 0.656, 0.6717], ["Y", 0.9339, 0.1796, 0.773], ["O", 0.5093, 0.0154, 0.6244], ["O", 0.4196, 0.6035, 0.7491], ["Ga", 0.2878, 0.4255, 0.7606], ["Ga", 0.7308, 0.0964, 0.878], ["O", 0.5003, 0.4548, 0.623], ["O", 0.163, 0.4706, 0.6979], ["Y", 0.7912, 0.5959, 0.7085], ["Y", 0.1988, 0.5503, 0.6506], ["O", 0.7811, 0.2414, 0.7858], ["O", 0.4873, 0.1239, 0.6824], ["O", 0.118, 0.4017, 0.7715], ["O", 0.9212, 0.7658, 0.811], ["Y", 0.1985, 0.616, 0.8728], ["O", 0.4865, 0.4842, 0.9645], ["O", 0.0573, 0.366, 0.9157], ["O", 0.4938, 0.9911, 0.9607], ["O", 0.1953, 0.6985, 0.7344], ["O", 0.3672, 0.9951, 0.905], ["Y", 0.4801, 0.1592, 0.9334], ["Y", 0.697, 0.639, 0.8195], ["Y", 0.9615, 0.8377, 0.6498], ["O", 0.3407, 0.7107, 0.6232], ["O", 0.5754, 0.4439, 0.7282], ["O", 0.157, 0.9744, 0.8422], ["Y", 0.6071, 0.6169, 0.6526], ["Ga", 0.853, 0.5218, 0.6441], ["O", 0.3014, 0.6497, 0.9635], ["Y", 0.9364, 0.9595, 0.8382], ["O", 0.0063, 0.5021, 0.9596]]}, "definitions": "The barrier for holes is the channel's valence edge less the insulator's, and that for electrons is the insulator's conduction edge less the channel's. By our own rule, the glass's valence edge passes over one filled level for every 20 anions, which in oxides usually puts it 0.2 to 0.7 eV under the highest, and with nitrogen can put it further. Its conduction edge passes over up to as many empty levels that are spread over fewer than ten atoms.", "run_times": ["r²SCAN and HSE06 on the channel's crystal (4 atoms): 11 s on 16 vCPUs (Intel Xeon).", "melt, quench and vibrations of the glass with PET-MAD, 6 runs (100 atoms): 1,458 to 2,044 s each on 4 vCPUs (AMD EPYC).", "r²SCAN relaxation of the glass in the DFT code, 6 runs (100 atoms): 153 to 437 s each on 16 vCPUs (AMD EPYC, Intel Xeon).", "levels of the glass in the DFT code, once with HSE06 and twice with dielectric-dependent PBE0, 6 runs (100 atoms): 248 to 917 s each on 16 vCPUs (AMD EPYC, Intel Xeon).", "melt and quench of the insulator on the channel with PET-MAD, 10 runs (287 atoms): 673 to 2,195 s each on 16 vCPUs (AMD EPYC, Intel Xeon).", "r²SCAN relaxation of the stack in the DFT code, 10 runs (377 atoms): 387 to 1,108 s each on 16 vCPUs (Intel Xeon)."]}